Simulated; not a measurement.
{"formula": "AgBi2RuO6", "space_group": "R3", "property": "relaxed structure and formation energy", "method": {"name": "r²SCAN", "program": "dft", "known_error": "On oxides and halides in our tests, it missed measured formation enthalpies by 0.07 eV per atom and volumes by 1% on average. Its competing phases and elements may have used one too. Put on one zero, their energies agreed within 0.13 meV per atom in nine of ten, but about one magnetic run in fifty ended in another state."}, "notes": ["A learned potential took the relaxation's first steps, and DFT finished it. No distortion of lower symmetry was looked for, except any that an order of spins or orbitals brings, so the crystal may be unstable against one.", "The values with spin–orbit coupling rest on a further run, with no atom moved and the spins started along c. All the others leave it out. In our tests on four compounds of Pb, formation energies lay 0.12 eV per atom below measured enthalpies on average without the coupling, and 0.03 below with it.", "The hull is built from a list of measured and predicted phases of these elements, in the same method. Most of those were relaxed by a learned potential and then loosely by DFT, which in a few left the potential's cell as it was.", "In our tests the cohesive energies of 22 transition metals missed by 0.4 eV per atom on average, and a compound carries its elements' errors in proportion.", "Without spin–orbit coupling, which lowers free atoms of Tl, Pb, Bi and Po, the cohesive energy is too high.", "A label such as Bi1 counts that element's sites, in the structure's order.", "The formation energy is relative to fcc Ag, rhombohedral Bi, hcp Ru and O₂ molecules.", "Our list of phases has no other structure of this formula, so none was compared.", "Its gap is called direct or indirect in the zone of the magnetic cell, which is twice as large as the crystal's primitive cell and folds its bands.", "With spin–orbit coupling a gap in r²SCAN is usually too narrow, so it needn't be nearer the real one than the gap without.", "The magnetic orders were compared without spin–orbit coupling, which is strong on Ru, and can change which is lowest.", "r²SCAN can choose the wrong magnetic order, or give one to a crystal that really has none."], "caution": "Some of these results are doubtful; see the notes after them.", "values": {"formation_energy_eV_per_atom": -1.025, "energy_above_hull_meV_per_atom": 47, "cohesive_energy_eV_per_atom": 4.1, "band_gap_eV": 0.75, "gap_is_direct": false, "least_direct_gap_eV": 0.86, "density_g_per_cm3": 8.57, "volume_Å3_per_atom": 14.01, "magnetic_order": "antiferromagnetic", "kind_of_order_is_decided_in_this_method": true, "net_moment_μB_per_formula_unit": 0.0, "formation_energy_with_spin_orbit_eV_per_atom": -0.93, "band_gap_with_spin_orbit_eV": 0.61, "dimensions_of_bonding": 3, "is_polar": true, "nearest_neighbours_Å": {"Ru–O": 1.95, "Ag–O": 2.24, "Bi–O": 2.31}, "neighbours": {"Ag": "6 O (3 at 2.24 and 3 at 2.70 Å) [AgO₆ octahedron, uneven bonds, angles 74 to 114°]", "Bi1": "6 O at 2.37 Å", "Bi2": "6 O (3 at 2.31 and 3 at 2.44 Å)", "Ru": "6 O (3 at 1.95 and 3 at 1.99 Å) [RuO₆ octahedron, angles 82 to 98°]", "O1": "1 Ru at 1.95 Å, 2 Bi at 2.37 and 2.44 Å and 1 Ag at 2.70 Å", "O2": "1 Ru at 1.99 Å, 1 Ag at 2.24 Å and 2 Bi at 2.31 and 2.37 Å"}, "shortest_distances_of_other_pairs_Å": {"Bi–Ru": 3.05, "Ag–Bi": 3.38, "Ag–Ru": 3.84}, "lowest_mixture_of_other_formulas": [{"formula": "Bi7Ru3O18", "space_group": "Cm", "share_of_atoms": 0.632, "formation_energy_eV_per_atom": -1.242, "structure_is_by_analogy": true}, {"formula": "BiRuO4", "space_group": "P2_1/c", "share_of_atoms": 0.194, "formation_energy_eV_per_atom": -1.193, "structure_is_from": "Alexandria"}, {"formula": "Ag25Bi3O18", "space_group": "P-3", "share_of_atoms": 0.148, "formation_energy_eV_per_atom": -0.352, "structure_is_from": "the Materials Project"}, {"formula": "Ag3O", "space_group": "P-31m", "share_of_atoms": 0.026, "formation_energy_eV_per_atom": -0.128, "structure_is_from": "the Materials Project"}], "energy_above_that_mixture_meV_per_atom": 47}, "structure": {"cell": {"a": 5.834, "c": 14.26}, "sites": [["Ag", "3a", 0, 0, 0], ["Bi", "3a", 0, 0, 0.2371], ["Bi", "3a", 0, 0, 0.7505], ["Ru", "3a", 0, 0, 0.5366], ["O", "9b", 0.0736, 0.3526, 0.1357], ["O", "9b", 0.0718, 0.6602, 0.2946]], "relaxed_in": "r²SCAN", "before_relaxation": {"source": "a calculated one from the Alexandria database", "space_group": "R3", "cell": {"a": 5.807, "c": 15.122}, "sites": [["Ag", "3a", 0, 0, 0], ["Bi", "3a", 0, 0, 0.2289], ["Bi", "3a", 0, 0, 0.7466], ["Ru", "3a", 0, 0, 0.5406], ["O", "9b", 0.0538, 0.3572, 0.1403], ["O", "9b", 0.0726, 0.6772, 0.2925]]}}, "notes_on_the_results": {"notes": ["Through its 6 O, Ag shares a face with 1 Bi, edges with 3 Bi, and corners with 3 Bi and 6 Ru. Through its 6 O, Bi1 shares a face with 1 Ag, edges with 3 Ru, and corners with 3 Ag and 6 Bi (Bi–O–Bi 113 to 130°). Through its 6 O, Bi2 shares a face with 1 Ru, edges with 3 Ag, and corners with 6 Bi (Bi–O–Bi 113 to 130°) and 3 Ru. Through its 6 O, Ru shares a face with 1 Bi, edges with 3 Bi, and corners with 6 Ag and 3 Bi.", "A non-collinear magnetic order, of which none was calculated, is likely to be lower.", "In its magnetic order, a distortion strains the crystal by up to 1.7% and shifts atoms by up to 0.06 Å, which is averaged out in the structure that is given.", "Spin–orbit coupling changes the gap by at most a third, and on average narrows the direct gaps by under a third of the least one, so the bands are taken not to be inverted by it.", "Without a U, the gap in r²SCAN of a compound with moments on an open d shell can be several times too narrow."]}, "run_times": {"relaxation_and_ground_state": ["The learned potential PET-MAD, first guess at the structure, which DFT may not use (10 atoms): 13 s on 4 vCPUs (Intel Xeon).", "r²SCAN single point, 5 runs: from 8 s (10 atoms, 5×5×5 k-mesh, light settings) to 24 s (20 atoms, 64 k-points, spin-polarised, light settings) on 4 vCPUs (AMD EPYC), summing to 92 s.", "r²SCAN single point, 5 runs (spin-polarised): from 19 s (20 atoms, 64 k-points, light settings) to 37 s (20 atoms, 150 k-points) on 16 vCPUs (AMD EPYC), summing to 2.0 min.", "r²SCAN relaxation, 2 runs (spin-polarised): 16 s (10 atoms, 5×5×5 k-mesh, 8 steps) and 82 s (20 atoms, 64 k-points, 10 steps) on 16 vCPUs (AMD EPYC).", "r²SCAN single point with band energies, 4 runs (20 atoms, spin-polarised): from 16 s (48 k-points, bands at 15 k-points) to 97 s (150 k-points, bands at 233 k-points) on 16 vCPUs (AMD EPYC), summing to 3.5 min.", "r²SCAN+SOC single point with band energies, 2 runs (20 atoms, 48 k-points): 2.2 min (bands at 15 k-points) and 28 min (with a search for the band edges over many further k-points) on 16 vCPUs (AMD EPYC).", "Together these used 10 vCPU-hours."]}}